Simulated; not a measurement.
{"material": "YSi on AlGaN₂(10-10)", "family": "contacts to nitride semiconductors", "design": {"semiconductor": "AlGaN2", "face": "(10-10)", "contact": "YSi"}, "name": "YSi on AlGaN₂(10-10)", "semiconductor": "AlGaN2", "semiconductor_face": "(10-10)", "contact": "YSi", "contact_structure": "CrB type", "contact_space_group": "Cmcm", "spin": "none, so any magnetic order is left out", "terminating_element": null, "segregated_element": null, "method": "Periodic cells of alternating semiconductor and contact, each with two interfaces and its own orientation of the contact, which takes the strain. The learned potential PET-MAD chose each cell's endings and arrangement. Our DFT code then relaxed all but the semiconductor's middle in r²SCAN (PAW, 480 eV). A barrier joins r²SCAN's Fermi level to the bulk's HSE06 band edges through the electrostatic potential in that middle, with spin–orbit coupling in the valence edge. It is the named face's, and the interface energy is the mean of that face's and the opposite one's. The interface energy is against the bulk semiconductor and the strained contact, whose strain energy is the learned potential's, at the chemical potentials given, which are in the middle of any range that is left free, and against the pure element for any added atoms. That with no reservoir has each cell at the potentials that favour it least, of those that the two crystals allow with the difference between the two mixed elements held as given. A relaxation has settled once its forces are under 0.12 eV/Å and the next step promises under 0.03 eV, or once they are under 0.35 eV/Å and two steps have gained under 0.03 eV.", "check_against_measurements": {"summary": "This method failed its comparison with measurements on such contacts. Against published electron barriers of 13 contacts on GaN and AlN, it was 1.16 eV off (root mean square), though studies of n-type and p-type layers differ by more than that among themselves. Within one study, the difference between two contacts was 1.00 eV off, which is worse than the 0.42 eV of predicting none. AlGaN₂, BN, most compounds and interface energies are unchecked. That comparison came before the search was made to favour stoichiometric faces, and a rerun of most of its cases was still worse than predicting none. The calculated gaps of GaN and AlN are 3.15 and 5.61 eV, against a measured 3.43 (Liu et al., MRS Proceedings) and 6.02 (Physical Review B 82, 075208, 2010). So these values are this method's, and aren't known to be a real contact's.", "properties": {}}, "notes": ["with one cell, the barrier is that of the arrangement found, and another search could give a different one", "this face is nonpolar, but the ordered crystal's two sides differ, so the barrier is one side's, and is rough, as the potential's slope in the semiconductor's middle is followed in a straight line to the face", "every interface is clean and at 0 K; the search lets the outer 3 to 4 Å of each crystal mix, which for a reactive metal can take up most or all of the contact, as that may be only 11 Å thick", "the search is short and can miss the lowest arrangement, and the barriers have no image lowering or band bending", "the k-mesh is shifted to leave out the zone's centre, so states at a band's very edge aren't sampled; a negative barrier means that the Fermi level lies in the band, and its size is rough", "VASP supplied the band edges' small steps from the k-mesh to the true extrema, and the spin–orbit shift", "the two mixed elements' chemical potentials differ as the energies of formation of AlN and GaN do, or as nearly as the contact allows", "in choosing the cells, any more or less N than a stoichiometric face has was priced at whichever end of the semiconductor's range of chemical potentials favours it least", "AlGaN₂ is an ordered crystal, which stands for the alloy with equal parts"], "electron_barrier_eV": 1.62, "hole_barrier_eV": 2.57, "hse06_band_gap_eV": 4.18, "interface_energy_J_per_m2": 0.89, "interface_energy_with_no_reservoir_J_per_m2": 1.17, "values_are": "means over the cells", "cells_without_a_result": 0, "barrier_standard_error_eV": 0.27, "barrier_standard_error_is": "from the 0.27 eV by which such a contact's cells usually scatter", "chemical_potentials_against_the_elements_eV": {"Al": -2.6, "Ga": -0.65, "N": -0.65, "Y": -0.92, "Si": -0.92}, "cells": [{"contact_face": "(001)", "contact_strains_percent": [-2.2, -3.5], "area_angstrom2": 64.1, "formula": "Al36Ga36N74Si20Y21", "electron_barrier_eV": 1.62, "hole_barrier_eV": 2.57, "interface_energy_J_per_m2": 0.89, "rough_electron_barrier_at_the_opposite_face_eV": 1.32, "k_mesh": [4, 4, 1], "largest_force_eV_per_angstrom": 0.071, "relaxation_settled": true, "thickest_mixed_layer_angstrom": 0.2, "contact_atoms": 41, "contact_atoms_over_3.6_angstrom_from_the_semiconductors": 25, "structure_from_the_learned_potential": {"lattice_angstrom": [[6.291, 5.098, 0.0], [-6.291, 5.098, 0.0], [2.317, -2.897, 38.849]], "species": ["Si", "Si", "Si", "Y", "Y", "Y", "Si", "Si", "N", "Y", "Y", "Y", "N", "Al", "N", "N", "Al", "N", "N", "Al", "Al", "N", "N", "Ga", "N", "Ga", "N", "Ga", "Ga", "Al", "Al", "N", "N", "Al", "N", "N", "Al", "N", "N", "N", "N", "Ga", "Ga", "Ga", "Ga", "Al", "N", "Al", "N", "Al", "N", "Al", "N", "Ga", "N", "Ga", "N", "Ga", "N", "Ga", "N", "Al", "N", "Al", "N", "Al", "N", "Al", "N", "Ga", "N", "Ga", "N", "Ga", "N", "Ga", "N", "Al", "N", "Al", "N", "Al", "N", "Al", "N", "Ga", "N", "Ga", "N", "Ga", "N", "Ga", "N", "Al", "N", "Al", "N", "Al", "N", "Al", "N", "Ga", "N", "Ga", "N", "Ga", "N", "Ga", "N", "Al", "N", "Al", "N", "Al", "N", "Al", "N", "Ga", "N", "Ga", "N", "Ga", "N", "Ga", "N", "Al", "Al", "Al", "Al", "N", "N", "N", "N", "N", "Ga", "N", "N", "N", "Ga", "Ga", "Ga", "Al", "Al", "Al", "N", "Al", "N", "N", "N", "N", "N", "N", "N", "Ga", "Ga", "Ga", "Ga", "Y", "Y", "Y", "Si", "Si", "Si", "Si", "Si", "Si", "Y", "Y", "Y", "Y", "Y", "Y", "Si", "Si", "Si", "Y", "Y", "Y", "Si", "Si", "Si", "Y", "Y", "Y", "Si", "Si", "Si"], "cartesian_positions_angstrom": [[-0.207, 7.51, -15.608], [1.996, 2.242, -15.456], [-2.416, 2.217, -15.44], [6.113, 5.188, -15.418], [-1.982, 5.131, -15.166], [1.456, 5.13, -15.106], [3.726, 5.762, -13.687], [-4.136, 5.831, -13.614], [-0.223, 4.992, -13.505], [-0.268, 2.643, -13.377], [-2.079, 7.999, -13.268], [1.731, 8.107, -13.243], [-5.793, 5.457, -13.142], [-0.03, 5.042, -11.544], [-0.025, 8.253, -11.528], [-3.217, 3.228, -11.379], [0.044, 10.167, -11.342], [3.194, 3.245, -11.323], [-0.01, 3.178, -11.272], [3.172, 5.115, -11.25], [-3.154, 5.087, -11.216], [1.527, 5.677, -10.534], [-1.542, 5.683, -10.509], [1.594, 2.552, -10.454], [4.762, 5.681, -10.427], [-1.616, 2.549, -10.445], [-4.717, 5.68, -10.385], [-1.523, 7.64, -10.395], [1.52, 7.624, -10.392], [1.556, 5.086, -8.647], [-1.558, 5.092, -8.632], [-1.593, 3.206, -8.636], [1.582, 3.205, -8.634], [4.736, 5.105, -8.597], [1.551, 8.303, -8.619], [-1.552, 8.305, -8.617], [-4.721, 5.106, -8.579], [3.134, 5.674, -7.748], [0.002, 5.671, -7.735], [-3.128, 5.677, -7.726], [0.001, 0.586, -7.699], [-0.001, 2.551, -7.724], [-3.147, 7.644, -7.712], [3.142, 7.639, -7.71], [-0.001, 7.63, -7.684], [0.001, 5.101, -5.895], [-0.001, 3.211, -5.913], [-3.14, 5.106, -5.894], [-3.149, 3.21, -5.91], [3.143, 5.106, -5.901], [3.147, 3.213, -5.91], [0.0, 0.012, -5.882], [0.0, 8.311, -5.898], [-1.573, 2.55, -4.994], [4.718, 5.681, -4.994], [1.573, 7.647, -4.994], [1.573, 5.681, -4.994], [1.573, 2.55, -4.994], [-4.718, 5.681, -4.994], [-1.573, 7.647, -4.994], [-1.573, 5.681, -4.994], [1.573, 5.109, -3.178], [1.573, 3.217, -3.178], [-1.573, 5.109, -3.178], [-1.573, 3.217, -3.178], [4.718, 5.109, -3.178], [-1.573, 8.314, -3.178], [-4.718, 5.109, -3.178], [1.573, 8.314, -3.178], [0.0, 2.55, -2.27], [0.0, 0.584, -2.27], [-3.145, 2.55, -2.27], [3.145, 5.681, -2.27], [3.145, 2.55, -2.27], [-3.145, 5.681, -2.27], [0.0, 7.647, -2.27], [0.0, 5.681, -2.27], [3.145, 5.109, -0.454], [3.145, 3.217, -0.454], [0.0, 5.109, -0.454], [0.0, 3.217, -0.454], [0.0, 0.012, -0.454], [0.0, 8.314, -0.454], [-3.145, 5.109, -0.454], [-3.145, 3.217, -0.454], [1.573, 2.55, 0.454], [-4.718, 5.681, 0.454], [-1.573, 2.55, 0.454], [4.718, 5.681, 0.454], [-1.573, 7.647, 0.454], [-1.573, 5.681, 0.454], [1.573, 7.647, 0.454], [1.573, 5.681, 0.454], [4.718, 5.109, 2.27], [-1.573, 8.314, 2.27], [1.573, 5.109, 2.27], [1.573, 3.217, 2.27], [-4.718, 5.109, 2.27], [1.573, 8.314, 2.27], [-1.573, 5.109, 2.27], [-1.573, 3.217, 2.27], [3.145, 2.55, 3.178], [-3.145, 5.681, 3.178], [0.0, 2.55, 3.178], [0.0, 0.584, 3.178], [0.0, 7.647, 3.178], [0.0, 5.681, 3.178], [-3.145, 2.55, 3.178], [3.145, 5.681, 3.178], [0.0, 0.012, 4.994], [0.0, 8.314, 4.994], [3.145, 5.109, 4.994], [3.145, 3.217, 4.994], [-3.145, 5.109, 4.994], [-3.145, 3.217, 4.994], [0.0, 5.109, 4.994], [0.0, 3.217, 4.994], [-1.574, 7.651, 5.89], [-1.575, 5.685, 5.895], [1.573, 2.551, 5.9], [-4.718, 5.686, 5.91], [1.575, 7.651, 5.89], [1.575, 5.685, 5.895], [-1.573, 2.551, 5.9], [4.717, 5.686, 5.91], [1.58, 5.105, 7.685], [-1.579, 5.105, 7.685], [4.717, 5.115, 7.717], [-4.716, 5.115, 7.718], [-1.579, 8.32, 7.718], [1.58, 8.32, 7.718], [1.575, 3.21, 7.747], [-1.574, 3.21, 7.747], [-0.0, 5.692, 8.558], [0.0, 7.661, 8.589], [-3.128, 5.682, 8.621], [3.129, 5.682, 8.621], [0.0, 0.582, 8.637], [-3.131, 7.644, 8.631], [3.132, 7.644, 8.631], [0.001, 2.531, 8.632], [0.001, 5.121, 10.316], [-3.104, 5.117, 10.421], [3.106, 5.117, 10.422], [0.0, 8.314, 10.418], [0.001, 10.212, 10.458], [3.181, 3.216, 10.498], [-3.18, 3.217, 10.499], [0.001, 3.228, 10.512], [4.685, 5.7, 11.296], [-4.684, 5.7, 11.297], [1.514, 5.668, 11.342], [-1.513, 5.668, 11.343], [1.529, 7.601, 11.364], [-1.528, 7.601, 11.364], [1.595, 2.551, 11.382], [-1.592, 2.551, 11.382], [0.002, 5.123, 13.195], [-4.172, 5.159, 13.429], [4.186, 5.161, 13.431], [0.007, 8.13, 13.602], [2.096, 2.968, 13.809], [-2.084, 2.966, 13.811], [0.008, 9.589, 15.521], [2.063, 4.521, 15.562], [-2.055, 4.521, 15.564], [2.085, 7.383, 15.603], [-2.071, 7.383, 15.599], [0.006, 2.277, 15.658], [0.002, 5.166, 17.566], [4.202, 5.152, 17.54], [-4.183, 5.149, 17.548], [0.006, 8.057, 17.551], [-2.094, 2.956, 17.561], [2.108, 2.964, 17.55], [0.021, 2.269, 19.481], [-2.104, 7.368, 19.478], [2.101, 7.373, 19.494], [0.008, 9.564, 19.489], [-2.095, 4.467, 19.499], [2.104, 4.48, 19.464], [-0.002, 5.161, 21.414], [4.21, 5.155, 21.4], [-4.192, 5.13, 21.439], [-0.044, 8.062, 21.432], [-2.038, 2.957, 21.428], [2.099, 2.958, 21.441]]}, "structure_relaxed_in_r2scan": {"lattice_angstrom": [[6.291, 5.098, 0.0], [-6.291, 5.098, 0.0], [2.307, -2.969, 38.833]], "species": ["Si", "Si", "Si", "Y", "Y", "Y", "Si", "Si", "N", "Y", "Y", "Y", "N", "Al", "N", "N", "Al", "N", "N", "Al", "Al", "N", "N", "Ga", "N", "Ga", "N", "Ga", "Ga", "Al", "Al", "N", "N", "Al", "N", "N", "Al", "N", "N", "N", "N", "Ga", "Ga", "Ga", "Ga", "Al", "N", "Al", "N", "Al", "N", "Al", "N", "Ga", "N", "Ga", "N", "Ga", "N", "Ga", "N", "Al", "N", "Al", "N", "Al", "N", "Al", "N", "Ga", "N", "Ga", "N", "Ga", "N", "Ga", "N", "Al", "N", "Al", "N", "Al", "N", "Al", "N", "Ga", "N", "Ga", "N", "Ga", "N", "Ga", "N", "Al", "N", "Al", "N", "Al", "N", "Al", "N", "Ga", "N", "Ga", "N", "Ga", "N", "Ga", "N", "Al", "N", "Al", "N", "Al", "N", "Al", "N", "Ga", "N", "Ga", "N", "Ga", "N", "Ga", "N", "Al", "Al", "Al", "Al", "N", "N", "N", "N", "N", "Ga", "N", "N", "N", "Ga", "Ga", "Ga", "Al", "Al", "Al", "N", "Al", "N", "N", "N", "N", "N", "N", "N", "Ga", "Ga", "Ga", "Ga", "Y", "Y", "Y", "Si", "Si", "Si", "Si", "Si", "Si", "Y", "Y", "Y", "Y", "Y", "Y", "Si", "Si", "Si", "Y", "Y", "Y", "Si", "Si", "Si", "Y", "Y", "Y", "Si", "Si", "Si"], "cartesian_positions_angstrom": [[-0.188, 7.55, -15.593], [2.015, 2.313, -15.424], [-2.408, 2.261, -15.446], [6.121, 5.241, -15.429], [-1.981, 5.159, -15.17], [1.386, 5.164, -15.054], [3.702, 5.755, -13.704], [-4.137, 5.882, -13.612], [-0.243, 4.975, -13.455], [-0.307, 2.642, -13.352], [-2.064, 8.022, -13.296], [1.737, 8.178, -13.288], [-5.791, 5.467, -13.135], [-0.031, 5.035, -11.53], [-0.021, 8.272, -11.503], [-3.212, 3.246, -11.381], [0.041, 10.181, -11.339], [3.195, 3.257, -11.314], [-0.01, 3.178, -11.24], [3.173, 5.13, -11.28], [-3.15, 5.106, -11.241], [1.536, 5.682, -10.516], [-1.545, 5.691, -10.489], [1.6, 2.558, -10.455], [4.753, 5.691, -10.413], [-1.62, 2.557, -10.439], [-4.71, 5.688, -10.378], [-1.528, 7.652, -10.405], [1.521, 7.634, -10.418], [1.559, 5.093, -8.658], [-1.56, 5.1, -8.64], [-1.593, 3.212, -8.619], [1.583, 3.21, -8.62], [4.731, 5.109, -8.604], [1.555, 8.306, -8.62], [-1.553, 8.309, -8.607], [-4.718, 5.11, -8.588], [3.134, 5.679, -7.737], [0.003, 5.677, -7.73], [-3.129, 5.681, -7.718], [0.002, 0.589, -7.696], [-0.0, 2.554, -7.728], [-3.145, 7.646, -7.714], [3.139, 7.641, -7.713], [0.001, 7.635, -7.692], [0.001, 5.102, -5.903], [-0.001, 3.211, -5.907], [-3.141, 5.106, -5.898], [-3.149, 3.211, -5.904], [3.142, 5.107, -5.906], [3.148, 3.213, -5.903], [-0.0, 0.012, -5.888], [0.001, 8.311, -5.894], [-1.573, 2.55, -4.994], [4.718, 5.681, -4.994], [1.573, 7.647, -4.994], [1.573, 5.681, -4.994], [1.573, 2.55, -4.994], [-4.718, 5.681, -4.994], [-1.573, 7.647, -4.994], [-1.573, 5.681, -4.994], [1.573, 5.109, -3.178], [1.573, 3.217, -3.178], [-1.573, 5.109, -3.178], [-1.573, 3.217, -3.178], [4.718, 5.109, -3.178], [-1.573, 8.314, -3.178], [-4.718, 5.109, -3.178], [1.573, 8.314, -3.178], [0.0, 2.55, -2.27], [0.0, 0.584, -2.27], [-3.145, 2.55, -2.27], [3.145, 5.681, -2.27], [3.145, 2.55, -2.27], [-3.145, 5.681, -2.27], [0.0, 7.647, -2.27], [0.0, 5.681, -2.27], [3.145, 5.109, -0.454], [3.145, 3.217, -0.454], [0.0, 5.109, -0.454], [0.0, 3.217, -0.454], [0.0, 0.012, -0.454], [0.0, 8.314, -0.454], [-3.145, 5.109, -0.454], [-3.145, 3.217, -0.454], [1.573, 2.55, 0.454], [-4.718, 5.681, 0.454], [-1.573, 2.55, 0.454], [4.718, 5.681, 0.454], [-1.573, 7.647, 0.454], [-1.573, 5.681, 0.454], [1.573, 7.647, 0.454], [1.573, 5.681, 0.454], [4.718, 5.109, 2.27], [-1.573, 8.314, 2.27], [1.573, 5.109, 2.27], [1.573, 3.217, 2.27], [-4.718, 5.109, 2.27], [1.573, 8.314, 2.27], [-1.573, 5.109, 2.27], [-1.573, 3.217, 2.27], [3.145, 2.55, 3.178], [-3.145, 5.681, 3.178], [0.0, 2.55, 3.178], [0.0, 0.584, 3.178], [0.0, 7.647, 3.178], [0.0, 5.681, 3.178], [-3.145, 2.55, 3.178], [3.145, 5.681, 3.178], [0.0, 0.012, 4.994], [0.0, 8.314, 4.994], [3.145, 5.109, 4.994], [3.145, 3.217, 4.994], [-3.145, 5.109, 4.994], [-3.145, 3.217, 4.994], [0.0, 5.109, 4.994], [0.0, 3.217, 4.994], [-1.575, 7.651, 5.898], [-1.575, 5.687, 5.884], [1.573, 2.551, 5.912], [-4.718, 5.689, 5.9], [1.576, 7.651, 5.898], [1.575, 5.687, 5.884], [-1.573, 2.551, 5.912], [4.718, 5.689, 5.9], [1.58, 5.11, 7.687], [-1.58, 5.11, 7.687], [4.718, 5.122, 7.72], [-4.717, 5.122, 7.72], [-1.581, 8.324, 7.71], [1.582, 8.324, 7.71], [1.575, 3.214, 7.748], [-1.574, 3.214, 7.748], [0.0, 5.7, 8.54], [0.0, 7.667, 8.594], [-3.13, 5.692, 8.605], [3.131, 5.692, 8.604], [0.0, 0.594, 8.623], [-3.128, 7.652, 8.649], [3.129, 7.651, 8.65], [0.0, 2.539, 8.658], [0.001, 5.137, 10.313], [-3.105, 5.131, 10.422], [3.106, 5.132, 10.422], [0.001, 8.327, 10.395], [0.001, 10.221, 10.464], [3.187, 3.229, 10.493], [-3.185, 3.228, 10.494], [0.001, 3.241, 10.516], [4.685, 5.713, 11.277], [-4.683, 5.711, 11.277], [1.514, 5.684, 11.309], [-1.513, 5.684, 11.311], [1.513, 7.611, 11.386], [-1.512, 7.611, 11.384], [1.603, 2.558, 11.402], [-1.601, 2.56, 11.404], [0.003, 5.083, 13.185], [-4.171, 5.129, 13.42], [4.174, 5.121, 13.416], [0.001, 8.09, 13.574], [2.091, 2.93, 13.784], [-2.096, 2.923, 13.788], [0.005, 9.56, 15.469], [2.058, 4.492, 15.532], [-2.05, 4.492, 15.537], [2.083, 7.352, 15.598], [-2.077, 7.352, 15.594], [0.006, 2.252, 15.654], [0.002, 5.14, 17.536], [4.201, 5.131, 17.497], [-4.192, 5.134, 17.515], [-0.005, 8.025, 17.552], [-2.102, 2.931, 17.547], [2.106, 2.936, 17.546], [0.012, 2.275, 19.49], [-2.102, 7.375, 19.474], [2.106, 7.38, 19.462], [0.008, 9.575, 19.468], [-2.089, 4.479, 19.474], [2.1, 4.495, 19.44], [-0.009, 5.14, 21.414], [4.203, 5.135, 21.384], [-4.191, 5.092, 21.409], [-0.039, 8.059, 21.395], [-2.046, 2.958, 21.414], [2.098, 2.94, 21.401]]}}], "notes_on_the_results": {"notes": ["the search could add or remove atoms at the chemical potentials given, as if from a reservoir, and the interface energy includes what that gained; had the two crystals been their only source, with pure elements left over or the alloy's proportions shifted, the same cells would give 1.17 J/m², or less if those elements reacted in turn"]}, "run_times": ["structure search with the learned potential PET-MAD (187 atoms): 831 s on 16 vCPUs (AMD EPYC).", "r²SCAN relaxation in our DFT code (187 atoms): 224 s on 16 vCPUs (AMD EPYC).", "r²SCAN single point in our DFT code (187 atoms): 813 s on 16 vCPUs (AMD EPYC)."]}